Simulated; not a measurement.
{"formula": "La3ZnN", "space_group": "P4/mbm", "property": "electric field gradients and quadrupole couplings", "method": {"name": "r²SCAN+rVV10", "program": "dft", "known_error": "In our tests on 74 crystals, 83 quadrupole couplings of various elements lay typically 10% from the measured ones, and within 25% four times in five, though small ones can be far off."}, "notes": ["The gradients are for atoms at rest. Vzz is the tensor's principal value of largest size. A coupling is the size of eQVzz/h, for the isotope's tabulated quadrupole moment Q (Stone, IAEA, INDC(NDS)-0833, 2021). A site's number counts its element's sites in the structure's order."], "caution": "Some of these results are doubtful; see the notes after them.", "structure": {"cell": {"a": 7.033, "c": 5.166}, "sites": [["La", "2a", 0, 0, 0], ["La", "4h", 0.1983, 0.6983, 0.5], ["Zn", "2d", 0, 0.5, 0], ["N", "2b", 0, 0, 0.5]], "relaxed_in": "r²SCAN+rVV10", "starting_structure": "a calculated one from the Alexandria database"}, "values": {"sites": {"La1": {"Vzz_1e21_V_per_m2": -24.9, "asymmetry": 0.0, "isotope": "139La", "quadrupole_coupling_size_MHz": 124, "highest_NQR_line_MHz": 26.6}, "La2": {"Vzz_1e21_V_per_m2": -28.4, "asymmetry": 0.12, "isotope": "139La", "quadrupole_coupling_size_MHz": 141, "highest_NQR_line_MHz": 30.3}, "Zn": {"Vzz_1e21_V_per_m2": -0.76, "asymmetry": 0.64, "isotope": "67Zn", "quadrupole_coupling_size_MHz": 2.24, "highest_NQR_line_MHz": 0.628}, "N": {"Vzz_1e21_V_per_m2": 0.33, "asymmetry": 0.0, "Vzz_axis": "along c (towards a neighbouring La)", "isotope": "14N", "quadrupole_coupling_size_MHz": 0.165, "highest_NQR_line_MHz": 0.124}}}, "ground_state": {"method": "r²SCAN+rVV10", "program": "dft", "energy_above_hull_meV_per_atom": 38, "magnetic_order": "none"}, "notes_on_the_results": {"notes": ["By Löwdin's projections, N's p orbital along the axis of Vzz holds 1.37 electrons, and the two across it 1.37 each on average. These counts move charge from anions to cations, so they compare only between sites with like neighbours, and to about 0.03 electron. In our tests an imbalance of under 0.2 electron followed the gradient poorly.", "At La1, La2 and Zn, a coarser mesh of k-points may change the gradient by up to a quarter, or by 0.04 × 10²¹ V/m² where it is small.", "The remaining notes are on the crystal's structure and ground state.", "The crystal lies 38 meV per atom above another structure of this formula, one from OQMD in space group Pnma."]}, "run_times": {"this_property": ["r²SCAN+rVV10 single point with electric field gradients, 2 runs (10 atoms): 17 s (784 k-points) and 21 s (1,568 k-points) on 16 vCPUs (Intel Xeon).", "r²SCAN+rVV10 single point (10 atoms, 350 k-points): 41 s on 4 vCPUs (Intel Xeon).", "Together these used 13 vCPU-minutes."]}}